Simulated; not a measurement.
{"formula": "MnN", "space_group": "Fm-3m", "property": "surface energy and work function", "of": {"face": "(2 1 0)", "termination": "MnN, with MnN at 0.94 Å beneath it as cut"}, "method": {"name": "r²SCAN on a slab", "program": "dft", "known_error": "In our r²SCAN tests on four faces of Fe and Ni, work functions were 0.25 to 1.0 eV too low, and Fe's mean surface energy matched measurement; other magnets' are untested."}, "notes": ["The slab was started in the crystal's magnetic order, and no other was tried at the face.", "The surface stress is rough: in our test on one face of a metal, it went from 0.8 to 1.9 N/m with the mesh and the thickness.", "The moments are sizes, for each element's outermost atoms, however deep those lie. Each is within a sphere whose radius is about 0.4 of its atom's shortest bond, so a change in that bond at the face changes the value by that alone.", "The cut breaks 51.1 Mn–Mn (2.95 to 2.98 Å) and 30.7 Mn–N (2.07 to 2.10 Å) bonds per nm², for the two new faces together.", "The slab is bare and stoichiometric. A learned potential (PET-OMat) chose its cut and starting positions, from which r²SCAN relaxed it. A reconstruction may have been missed, and no other thickness was tried.", "The remaining notes are on the crystal's structure and ground state.", "r²SCAN can give a metal moments that are too large, or that the real one lacks, and can choose the wrong order.", "r²SCAN's large moments on Mn made several metals' volumes over 5% too large in our tests."], "caution": "The crystal's structure or ground state is in some doubt; see the notes after the results.", "values": {"surface_energy_J_per_m2": 1.49, "work_function_eV": 3.91, "tensile_surface_stress_averaged_over_directions_N_per_m": 3.2, "outer_atoms_move_out_from_slab_middle_A": {"Mn": -0.06, "N": -0.12}, "moment_within_spheres_of_topmost_atoms_μB": {"Mn": 3.6}, "their_moment_within_spheres_in_the_crystal_μB": {"Mn": 3.3}}, "structure": {"cell": {"a": 4.188}, "sites": [["Mn", "4a", 0, 0, 0], ["N", "4b", 0.5, 0.5, 0.5]], "relaxed_in": "r²SCAN", "starting_structure": "a calculated one from the Materials Project", "slab": {"atoms": 24, "thickness_A": 11.3, "surface_cell": {"a": 4.21, "b": 5.1, "gamma": 65.7}}}, "ground_state": {"method": "r²SCAN", "program": "dft", "energy_above_hull_meV_per_atom": 0, "magnetic_order": "antiferromagnetic"}, "notes_on_the_results": {"notes": ["Another cut of this face gives 1.49 J/m².", "The remaining notes are on the crystal's structure and ground state.", "In its magnetic order, a distortion strains the crystal by up to 1.0%, which is averaged out in the structure that is given."]}, "run_times": {"this_property": ["The learned potential PET-OMat, first guess at the structure, which DFT may not use (4 atoms): 8 s on 4 vCPUs (Intel Xeon).", "The learned potential PET-OMat, screening and relaxations of candidate slabs, 2 runs (at most 96 atoms): 27 s (1 face) and 61 s (7 faces) on 16 vCPUs.", "r²SCAN relaxation in a fixed cell, 3 runs (spin-polarised, cell with vacuum): from 58 s (12 atoms, 169 k-points, 5 steps) to 7.5 min (24 atoms, 81 k-points, 5 steps) on 16 vCPUs, summing to 16 min.", "r²SCAN single point, 4 runs (spin-polarised): from 34 s (12 atoms, 361 k-points, cell with vacuum) to 3.2 min (48 atoms, 78 k-points, cell with vacuum) on 16 vCPUs (AMD EPYC), summing to 7.1 min.", "r²SCAN single point, 2 runs (4 atoms, spin-polarised): 17 s (5,776 k-points) and 92 s (5,915 k-points) on 4 vCPUs (AMD EPYC).", "Together these used 6.6 vCPU-hours.", "These runs were for 3 cuts of its faces together."]}}